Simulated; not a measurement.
{"formula": "Ba3Ga2NbO9", "space_group": "P-3m1", "property": "magnetic ground state among collinear orders", "method": {"name": "r²SCAN", "program": "dft", "known_error": "On oxides and halides that come out as metals without a U in our tests, it told rightly whether a magnet has a net moment or is an antiferromagnet in 25 of 44, and gave moments to 32 of 38 that have no magnetic order. Its competing phases and elements may have used any of our builds. Put on one zero, their energies agreed within 0.13 meV per atom in nine of ten, but about one magnetic run in fifty ended in another state."}, "notes": ["The moments are spins alone, and a site's is that within a sphere whose radius is about 0.4 of its atom's shortest bond.", "A label such as O1 counts that element's sites, in the structure's order.", "r²SCAN can give a metal moments that are too large, or that the real one lacks, and can choose the wrong order."], "caution": "Some of these results are doubtful; see the notes after them.", "values": {"magnetic_order": "ferromagnetic", "kind_of_order_is_decided_in_this_method": false, "net_moment_μB_per_formula_unit": 1.0, "magnetisation_T": 0.06, "site_moments_μB": {"O1": 0.29}, "spin_polarisation_at_fermi_level_percent": -100, "whole_band_gap_of_the_insulating_spin_eV": 3.96, "list_of_orders": [{"order": "parallel spins", "energy_meV_per_magnetic_atom": 0}, {"order": "spins opposed in all of the O1–O1 pairs at 7.03 Å", "energy_meV_per_magnetic_atom": 1.4}, {"order": "no moments", "energy_meV_per_magnetic_atom": 33}]}, "structure": {"cell": {"a": 5.671, "c": 7.026}, "sites": [["Ba", "1a", 0, 0, 0], ["Ba", "2d", "1/3", "2/3", 0.3268], ["Ga", "2d", "1/3", "2/3", 0.8298], ["Nb", "1b", 0, 0, 0.5], ["O", "3e", 0.5, 0, 0], ["O", "6i", 0.1658, 0.8342, 0.6645]], "relaxed_in": "r²SCAN", "starting_structure": "a calculated one from the Alexandria database"}, "ground_state": {"method": "r²SCAN", "program": "dft", "energy_above_hull_meV_per_atom": 68}, "notes_on_the_results": {"notes": ["By their coarse meshes of k-points, the list's energies can be several meV off.", "The polarisation is averaged over about 0.1 eV, and is negative since it favours the minority spin.", "The magnetic order is undecided, since the lowest states are too close to rank with confidence. One of them has opposed spins and no net moment, and the values are for another.", "This is the lowest state found from seven collinear starts. The list's distances and energies, per magnetic atom, are from rougher runs with fewer k-points, on the structure relaxed from parallel spins. With the full k-points, and relaxed only where that promised a gain, the best other state lies 0.4 meV per magnetic atom higher. The atoms that count as magnetic here are 1/3 of the O.", "The ground state's Fermi level lies about 0.3 eV below a gap of about 3.5 eV, with 1 hole between them for every 15 atoms. It is a half-metal, with its gap in the majority spin. The crystal's carriers and moments are those of holes in its anions' p bands. A functional without exact exchange spreads such holes too far, and so can a hybrid on the same symmetric structure. A real crystal would probably trap them, on single anions or in bonds between two, and not be a magnetic metal."]}}